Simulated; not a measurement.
{"formula": "CsNa(SH)2", "space_group": "I4/m", "property": "relaxed structure and formation energy", "method": {"name": "r²SCAN", "program": "dft", "known_error": "On compounds other than oxides and halides in our tests, it missed measured formation enthalpies by 0.06 eV per atom and volumes by 1.6% on average. Its competing phases and elements may have used any of our builds. Put on one zero, their energies agreed within 0.13 meV per atom in nine of ten, but about one magnetic run in fifty ended in another state."}, "notes": ["A learned potential took the relaxation's first steps, and DFT finished it. No distortion of lower symmetry was looked for, except any that an order of spins or orbitals brings, so the crystal may be unstable against one.", "The hull is built from a list of measured and predicted phases of these elements, in the same method. Most of those were relaxed by a learned potential and then loosely by DFT, which in a few left the potential's cell as it was.", "The formation energy leaves out zero-point energy, which matters with so much hydrogen.", "The formation energy is relative to bcc Cs, bcc Na, H₂ molecules and orthorhombic S₈.", "Our list of phases has no other structure of this formula, so none was compared.", "The gap in r²SCAN is typically 20 to 30% too narrow, by our tests."], "structure": {"cell": {"a": 8.157, "c": 8.448}, "sites": [["Cs", "4e", 0, 0, 0.2404], ["Na", "4d", 0, 0.5, 0.25], ["H", "8h", 0.2614, 0.2986, 0], ["S", "8h", 0.1576, 0.6526, 0]], "relaxed_in": "r²SCAN", "before_relaxation": {"source": "a calculated one, made by putting other elements into a structure from the Materials Project or the Crystallography Open Database and relaxing it with the learned potential PET-OMat", "space_group": "I4/m", "cell": {"a": 8.198, "c": 8.612}, "sites": [["Cs", "4e", 0, 0, 0.2399], ["Na", "4d", 0, 0.5, 0.25], ["H", "8h", 0.2616, 0.2945, 0], ["S", "8h", 0.1541, 0.6514, 0]]}}, "values": {"formation_energy_eV_per_atom": -0.862, "energy_above_hull_meV_per_atom": 13, "cohesive_energy_eV_per_atom": 2.92, "band_gap_eV": 3.85, "gap_is_direct": false, "least_direct_gap_eV": 3.97, "density_g_per_cm3": 2.62, "volume_Å3_per_atom": 23.42, "magnetic_order": "none", "dimensions_of_bonding": 3, "is_polar": false, "nearest_neighbours_Å": {"H–S": 1.35, "Na–S": 2.77, "Cs–S": 3.72}, "neighbours": {"Cs": "8 S (4 at 3.72 and 4 at 3.76 Å) [CsS₈ square antiprism]", "Na": "4 S at 2.77 Å [NaS₄, with angles of 81 and 126°]", "H": "1 S at 1.35 Å, facing 1 S at 3.01 Å (S–H···S 165°, beyond van der Waals contact)", "S": "1 H at 1.35 Å, 2 Na at 2.77 Å (Na–S–Na 99°) and 4 Cs (2 at 3.72 and 2 at 3.76 Å)"}, "lowest_mixture_of_other_formulas": [{"formula": "CsSH", "space_group": "I4/m", "share_of_atoms": 0.5, "formation_energy_eV_per_atom": -0.938, "structure_is_from": "the Materials Project"}, {"formula": "NaSH", "space_group": "P2_1/m", "share_of_atoms": 0.5, "formation_energy_eV_per_atom": -0.812, "structure_is_from": "the Materials Project"}], "energy_above_that_mixture_meV_per_atom": 13}, "notes_on_the_results": {"notes": ["Through its 4 S, Na shares edges with 2 Na. That count leaves out Cs.", "No moments survive from a start with parallel spins.", "The band gap is indirect, from the zone-boundary point k = (0, 0, 1) to Γ. The least direct gap lies at Γ. Here k is in the reciprocal axes of the conventional cell."]}, "run_times": {"relaxation_and_ground_state": ["r²SCAN single point, 2 runs (12 atoms): 9 s (32 k-points, spin-polarised) and 16 s (192 k-points) on 4 vCPUs (Intel Xeon).", "r²SCAN relaxation (12 atoms, 32 k-points, 6 steps): 11 s on 4 vCPUs (Intel Xeon).", "r²SCAN single point with band energies, 2 runs (12 atoms, 32 k-points): 6 s (bands at 6 k-points) and 18 s (bands at 44 k-points) on 4 vCPUs (Intel Xeon).", "Together these used 4.0 vCPU-minutes."]}}